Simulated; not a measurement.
{"formula": "LaAuAl", "space_group": "Pnma", "property": "pair of antisites", "of": {"defect": "Al and Au on each other's sites", "charge": 0}, "method": {"name": "r²SCAN supercell, relaxed in a fixed cell", "program": "dft", "known_error": "It wasn't checked against measurement; in our tests larger cells changed it by up to 0.52 eV, and may change it by more where the two atoms aren't neighbours or leave their sites."}, "notes": ["Two nearby atoms of unlike elements, from among Al, Au and La, were exchanged in a supercell of 48 atoms that repeats every 10.9 Å, and all atoms were relaxed in the fixed cell.", "The values leave out spin–orbit coupling.", "The remaining notes are on the crystal's structure and ground state.", "A real form can lie above another if it is made at high pressure or temperature. DFT can also misrank two forms, as r²SCAN puts rutile above anatase, and hcp Co above bcc."], "values": {"energy_to_exchange_two_nearby_atoms_eV": 0.23}, "structure": {"cell": {"a": 7.731, "b": 4.67, "c": 7.696}, "sites": [["La", "4c", 0.0134, 0.25, 0.1903], ["Au", "4c", 0.3065, 0.25, 0.9081], ["Al", "4c", 0.1706, 0.25, 0.5832]], "relaxed_in": "r²SCAN", "starting_structure": "a calculated one from the Materials Project"}, "ground_state": {"method": "r²SCAN", "program": "dft", "energy_above_hull_meV_per_atom": 23, "magnetic_order": "none"}, "notes_on_the_results": {"notes": ["The cheapest pair is Al–Au (2.70 Å), whose exchange takes 0.23 eV.", "The mean distance to the atoms that were nearest to each site goes from 2.73 to 2.95 Å with Au on Al's site (3 Au and 1 Al, which end at 2.64 to 3.29 Å) and from 2.73 to 2.72 Å with Al on Au's site (1 Au and 3 Al, which end at 2.64 to 2.82 Å). Those atoms are each site's nearest before the swap, and needn't be so afterwards.", "A learned potential (PET-OMat) gave DFT its first guesses, and found no other low minimum by pushing the atoms around this pair, leaving aside any in which it goes back. Also relaxed: Al–Au (2.82 Å), 0.25 eV higher. That comparison is only on the relaxation's coarser k-points. Further pairs were relaxed only with that potential, which puts Al–La (3.24 Å), Al–La (3.38 Å), Al–La (3.26 Å) and 4 more higher, though it can misrank them.", "The remaining notes are on the crystal's structure and ground state.", "The crystal lies 23 meV per atom above another structure of this formula, one from OQMD in space group Imm2."]}, "run_times": {"this_property": ["The learned potential PET-OMat, relaxations of a supercell with an antisite pair (48 atoms, 9 defect positions): 25 s on 16 vCPUs (Intel Xeon).", "r²SCAN relaxation in a fixed cell, 3 runs (48 atoms, 16 k-points): from 25 s to 52 s (both of those: 5 steps) on 16 vCPUs (AMD EPYC), summing to 2.0 min.", "r²SCAN single point, 2 runs: 12 s (12 atoms, 512 k-points) and 2.3 min (48 atoms, 128 k-points) on 16 vCPUs (AMD EPYC).", "r²SCAN single point (12 atoms, 64 k-points): 11 s on 4 vCPUs (AMD EPYC).", "Together these used 80 vCPU-minutes.", "Its runs, timed or not, include those on the perfect crystal."]}}